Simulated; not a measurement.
{"formula": "TaTeCl9", "space_group": "P-1", "property": "orbital make-up of the electronic states", "method": {"name": "r²SCAN+rVV10, with Löwdin's projections of the states", "program": "our DFT code", "known_error": "In our tests on 61 crystals, our DFT code and VASP agreed within 0.05 eV on a centre and 1 point on a share nine times in ten, but another choice of orbitals often changes a share by 10 to 60% of itself, and typically moves a centre by 0.1 eV, or by 0.3 for an early metal's d and 0.7 for a metal's p."}, "notes": ["Our DFT code projects the states on free atoms' orbitals, made orthogonal by Löwdin's method, and our own script averages over energy, so counts and shares are approximate.", "A shell's centre is the mean energy of the middle 80% of its filled states, over all its element's atoms, and its marks are the means around their 10% and 90% points. Its count includes its share of the bonds, so a formally empty shell has one too.", "Energies are from the valence-band top, and states are counted down to −17 eV. A shell may have gaps between its marks, so its centre is a mean and needn't be a level. Weight in a distant band can pull a mark far out, and the centre too.", "The shares of the highest filled and the lowest empty state are means over any states that are degenerate with them. Those within 0.3 eV can differ, since a flatter band nearby can outweigh that state.", "The rest of the states lies in shells that aren't named, such as most elements' outer s, or in no orbital, as between the atoms. Most metals' empty p shells aren't projected on, so their neighbours' counts and shares take in part of that weight.", "These states are calculated without spin–orbit coupling, which would split Ta 5d and Te 5p.", "The remaining notes are on the crystal's structure and ground state.", "In a crystal of molecules, the gap in r²SCAN+rVV10 was typically 35 to 45% narrower than by G₀W₀ in our tests."], "structure": {"cell": {"a": 6.328, "b": 9.186, "c": 11.197, "alpha": 105.51, "beta": 106.86, "gamma": 91.18}, "sites": [["Ta", "2i", 0.1255, 0.2566, 0.2028], ["Te", "2i", 0.2986, 0.3258, 0.6662], ["Cl", "2i", 0.0177, 0.9636, 0.7781], ["Cl", "2i", 0.0542, 0.8041, 0.4373], ["Cl", "2i", 0.1068, 0.6091, 0.6712], ["Cl", "2i", 0.1449, 0.7541, 0.9873], ["Cl", "2i", 0.2558, 0.5086, 0.2022], ["Cl", "2i", 0.2811, 0.3608, 0.8757], ["Cl", "2i", 0.3772, 0.1465, 0.1061], ["Cl", "2i", 0.4066, 0.301, 0.4126], ["Cl", "2i", 0.4771, 0.1049, 0.6642]], "relaxed_in": "r²SCAN+rVV10", "starting_structure": "a calculated one from the Materials Project"}, "values": {"filled_shells": {"Ta 5d": {"electrons_per_atom": 3.3, "centre_eV": null, "lower_mark_eV": null, "upper_mark_eV": -2.1}, "Te 5s": {"electrons_per_atom": 1.9, "centre_eV": -10.81, "lower_mark_eV": -16.1, "upper_mark_eV": -2.0}, "Te 5p": {"electrons_per_atom": 2.6, "centre_eV": null, "lower_mark_eV": null, "upper_mark_eV": -2.6}, "Cl 3p": {"electrons_per_atom": 5.3, "centre_eV": -1.8, "lower_mark_eV": -4.0, "upper_mark_eV": -0.5}}, "shares_within_0.3_eV_of_the_valence_band_top_percent": {"Cl 3p": 93, "Te 5s": 5, "Te 5p": 2, "the rest": 1}, "shares_within_0.3_eV_of_the_conduction_band_bottom_percent": {"Ta 5d": 57, "Cl 3p": 27, "Te 5p": 11, "the rest": 5}, "shares_of_the_highest_filled_state_percent": {"Cl 3p": 91, "Te 5s": 7, "Te 5p": 2}, "shares_of_the_lowest_empty_state_percent": {"Ta 5d": 55, "Cl 3p": 25, "Te 5p": 15, "the rest": 5}}, "ground_state": {"method": "r²SCAN+rVV10", "program": "our DFT code", "energy_above_hull_meV_per_atom": 0, "magnetic_order": "none"}, "notes_on_the_results": {"notes": ["Part of Ta 5d lies far down, among the s bands, which pull its lower mark down to −12.2 eV, and can pull its centre too, which comes out at −3.78 eV, so neither is given as a value.", "Part of Te 5p lies far down, among the s bands, which pull its lower mark down to −14.6 eV, and can pull its centre too, which comes out at −5.50 eV, so neither is given as a value."]}, "run_times": {"this_property": ["Our DFT code, r²SCAN+rVV10 single point with density of states (22 atoms, 36 k-points, 378-point k-mesh for the density of states): 2.1 min on 16 vCPUs (Intel Xeon)."]}}